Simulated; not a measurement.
{"formula": "GdThAs2", "space_group": "R-3m", "property": "orbital make-up of the electronic states", "method": {"name": "r²SCAN+rVV10, with Löwdin's projections of the states", "program": "our DFT code", "known_error": "In our tests on 61 crystals, our DFT code and VASP agreed within 0.05 eV on a centre and 1 point on a share nine times in ten, but another choice of orbitals often changes a share by 10 to 60% of itself, and typically moves a centre by 0.1 eV, or by 0.3 for an early metal's d and 0.7 for a metal's p."}, "notes": ["Our DFT code projects the states on free atoms' orbitals, made orthogonal by Löwdin's method, and our own script averages over energy, so counts and shares are approximate.", "A shell's centre is the mean energy of the middle 80% of its filled states, over all its element's atoms, and its marks are the means around their 10% and 90% points. Its count includes its share of the bonds, so a formally empty shell has one too.", "r²SCAN puts Gd's filled 4f states about 3 eV too high, and its empty ones too low.", "Energies are from the Fermi level, and states are counted down to −12 eV, or −17 for Gd 5d, Th 6d, As 4s and As 4p. A shell may have gaps between its marks, so its centre is a mean and needn't be a level. Weight in a distant band can pull a mark far out, and the centre too.", "Densities of states are of both spins, and are converged to about 5%, except beside narrow peaks and in dips. Those at the Fermi level are averaged over about 0.1 eV, so beside a steep edge they take in its tail.", "The rest of the states lies in shells that aren't named, such as most elements' outer s, or in no orbital, as between the atoms. Most metals' empty p shells aren't projected on, so their neighbours' counts and shares take in part of that weight.", "The d shells of Gd and Th are wide enough to take in part of the neighbours' states, so their weight in the filled states and at the Fermi level can be too high.", "The f shell of Th is empty in the free atom, so its count is mixed in from other states, and its weight in the filled states and at the Fermi level depends much on the projection.", "These states are calculated without spin–orbit coupling, which would split Gd 4f, Th 5f and Th 6d."], "caution": "The crystal's structure or ground state is in some doubt; see the notes after the results.", "values": {"filled_shells": {"Gd 5d": {"electrons_per_atom": 2.1, "centre_eV": null, "lower_mark_eV": null, "upper_mark_eV": -0.7}, "Gd 4f": {"electrons_per_atom": 7.1, "centre_eV": -5.7, "lower_mark_eV": -5.7, "upper_mark_eV": -5.7}, "Th 6d": {"electrons_per_atom": 2.6, "centre_eV": null, "lower_mark_eV": null, "upper_mark_eV": -0.9}, "Th 5f": {"electrons_per_atom": 0.5, "centre_eV": -2.16, "lower_mark_eV": -5.4, "upper_mark_eV": -0.3}, "As 4s": {"electrons_per_atom": 1.5, "centre_eV": -10.99, "lower_mark_eV": -11.4, "upper_mark_eV": -10.2}, "As 4p": {"electrons_per_atom": 3.7, "centre_eV": -3.04, "lower_mark_eV": -4.4, "upper_mark_eV": -2.1}}, "states_at_the_fermi_level_per_eV_per_atom": 0.38, "mean_states_per_eV_per_atom_in_ranges_from_the_fermi_level": {"−1.5 to 0 eV": 0.17, "−0.3 to 0 eV": 0.33, "0 to 0.3 eV": 0.45, "0 to 1.5 eV": 1.6}, "shares_at_the_fermi_level_percent": {"Th 6d": 33, "Gd 5d": 30, "Th 5f": 18, "As 4p": 11, "Gd 4f": 4, "the rest": 4}, "states_at_the_fermi_level_per_eV_per_atom_of_its_element": {"Gd 5d": 0.46, "Gd 4f": 0.056, "Th 6d": 0.51, "Th 5f": 0.27, "As 4s": 0.003, "As 4p": 0.083}}, "structure": {"cell": {"a": 4.199, "c": 20.455}, "sites": [["Gd", "3a", 0, 0, 0], ["Th", "3b", 0, 0, 0.5], ["As", "6c", 0, 0, 0.2517]], "relaxed_in": "r²SCAN+rVV10", "starting_structure": "a calculated one from the Alexandria database"}, "ground_state": {"method": "r²SCAN+rVV10", "program": "our DFT code", "energy_above_hull_meV_per_atom": 2, "magnetic_order": "antiferromagnetic"}, "repeats": [{"of": "the analysis of the shells", "report": ["Where the record gives no value, any figure that this repeat has for it isn't a value either.", "Our own script projected VASP's r²SCAN+rVV10 states of our DFT code's structure on free atoms' orbitals, made orthogonal by Löwdin's method, so counts and shares are approximate.", "Filled states per atom, of the shells that this analysis covers, with their centre, and in brackets their mean energies around the 10% and the 90% mark: Gd 5d, 2.0 electrons at −3.12 eV (−8.89 to −0.72); Gd 4f, 7.1 electrons at −5.86 eV (−5.89 to −5.81); Th 6d, 2.6 electrons at −3.37 eV (−9.11 to −0.89); Th 5f, 0.5 electrons at −2.16 eV (−5.37 to −0.26); As 4s, 1.5 electrons at −11.00 eV (−11.44 to −10.25); As 4p, 3.7 electrons at −3.04 eV (−4.39 to −2.06).", "Energies are from the Fermi level, and states are counted down to −12 eV, or −17 for Gd 5d, Th 6d, As 4s and As 4p. A shell may have gaps between its marks, and a little weight in a distant band can pull either one far out. The d shells of Gd and Th are wide enough to take in part of their neighbours' states, so their counts can be too high. The f shell of Th is empty in the free atom, so what is counted in it is mixed in from other states, and depends much on the projection."]}, {"of": "the analysis of the Fermi level", "report": ["Where the record gives no value, any figure that this repeat has for it isn't a value either.", "Our own script projected VASP's r²SCAN+rVV10 states of our DFT code's structure on free atoms' orbitals, made orthogonal by Löwdin's method, so counts and shares are approximate.", "States at the Fermi level, per eV and per atom of each element: Gd 5d 0.468, Gd 4f 0.074, Th 6d 0.527, Th 5f 0.273, As 4s 0.003 and As 4p 0.088. So the states there are 30% Gd 5d, 5% Gd 4f, 33% Th 6d, 17% Th 5f, 11% As 4p and 3% in other orbitals. The d shells of Gd and Th are wide enough to take in part of their neighbours' states, so their shares can be too high. The f shell of Th is empty in the free atom, so its share depends much on the projection.", "All the states, of both spins, per eV and atom: 0.395 at the Fermi level. Below it they average 0.336 over 0.3 eV and 0.170 over 1.5 eV, and above it 0.458 and 1.773.", "Within 1.5 eV of the Fermi level, and averaged over about 0.1 eV, that density is highest (5.85) at +1.20 eV, and stays above half of that from +1.07 to +1.38 eV. It is lowest (0.034) at −1.35 eV."]}], "notes_on_the_results": {"notes": ["Part of Gd 5d lies far down, among the s bands, which pull its lower mark down to −9.1 eV, and can pull its centre too, which comes out at −3.18 eV, so neither is given as a value.", "Part of Th 6d lies far down, among the s bands, which pull its lower mark down to −9.3 eV, and can pull its centre too, which comes out at −3.43 eV, so neither is given as a value.", "Within 1.5 eV of the Fermi level the density of states, per eV and atom and averaged over about 0.1 eV, is highest (6.05) at +1.40 eV. Within 1.5 eV of the Fermi level it is lowest (0.035) at −1.35 eV.", "The remaining notes are on the crystal's structure and ground state.", "r²SCAN+rVV10 can choose the wrong magnetic order in a metal."]}, "run_times": {"this_property": ["Our DFT code, r²SCAN+rVV10 single point with density of states (8 atoms, 405 k-points, 2,304-point k-mesh for the density of states, spin-polarised): 5.0 min on 16 vCPUs (Intel Xeon)."]}}